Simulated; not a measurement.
{"formula": "Y8Sb4AsSe3", "space_group": "R-3m", "property": "plasma frequency and Fermi velocity", "method": {"name": "r²SCAN+rVV10", "program": "The DFT code and BoltzTraP2 26.3.1", "known_error": "In our tests on 28 metals, its plasma frequencies missed the measured ones by 13% in the median and were mostly too high, most of all in the magnets Fe and FeSn, at 1.7 and 2.6 times the measured."}, "notes": ["BoltzTraP2 interpolated the bands from 146 irreducible k-points. The sums over the Fermi surface are at 300 K, without spin–orbit coupling. The plasma frequency is Drude's, unscreened. All electrons are taken to have one mean free path λ, which isn't calculated. Correlations that make electrons heavier are left out."], "structure": {"cell": {"a": 8.441, "c": 20.718}, "sites": [["Y", "6c", 0, 0, 0.2473], ["Y", "18h", 0.1642, 0.8358, 0.5793], ["Sb", "3a", 0, 0, 0], ["Sb", "9e", 0.5, 0, 0], ["As", "3b", 0, 0, 0.5], ["Se", "9d", 0.5, 0, 0.5]], "relaxed_in": "r²SCAN+rVV10", "starting_structure": "a calculated one from the Alexandria database"}, "values": {"plasma_frequency_eV": 4.1, "rms_fermi_velocity_1e5_m_per_s": 7.41, "resistivity_times_mean_free_path_1e-16_ohm_m2": 22.2}, "ground_state": {"method": "r²SCAN+rVV10", "program": "dft", "energy_above_hull_meV_per_atom": 16, "magnetic_order": "none"}, "notes_on_the_results": {"notes": ["On their own k-mesh, these sums have 0.31 states per eV and atom at the Fermi level.", "The resistivity times λ is 22.2 × 10⁻¹⁶ Ω m² in the ab plane and 22.4 along c, with a harmonic mean of 22.2."]}, "run_times": {"this_property": ["r²SCAN+rVV10 single point with band energies, 5 runs (16 atoms, 5×5×5 k-mesh): from 14 s (bands at 32 k-points) to 55 s (bands at 320 k-points) on 16 vCPUs (AMD EPYC), summing to 2.7 min.", "BoltzTraP2, band interpolation and Boltzmann transport, 3 runs (16 atoms, 6 bands): from 4 s (32 irreducible k-points) to 4 s (146 irreducible k-points) on 4 vCPUs (AMD EPYC), summing to 12 s.", "Together these used 44 vCPU-minutes."]}}